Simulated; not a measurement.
{"formula": "Ba2CoSi2O7", "space_group": "C2/c", "property": "surface energy and band edges", "of": {"face": "(0 0 1)", "termination": "half a plane of CoO, with O at 0.11 Å beneath it as cut"}, "method": {"name": "r²SCAN+U (U = 2.3 eV on Co) on a slab", "program": "dft"}, "notes": ["The cut leaves half of one plane on each side, and a face that ends in a whole plane can have very different values.", "The cut breaks 11.0 Ba–O (2.83 to 2.95 Å), 4.4 Co–O (1.97 to 1.98 Å) and 2.2 Si–O (1.67 Å) bonds per nm², for the two new faces together.", "In the slab's middle, the orbitals that have a U started from the crystal's own filling. Near its faces they went on from a thinner slab's, which had started from that too. The free atoms were slightly shaken. The outer ions' other fillings weren't searched, and one may lie lower.", "The slab is bare and stoichiometric. A learned potential (PET-OMat) chose its cut and starting positions, from which r²SCAN+U relaxed it, with its middle held.", "The remaining notes are on the crystal's structure and ground state.", "In our tests on oxides, the gap in r²SCAN with a U missed measured ones by 0.5 eV on average, and was about as often too wide as too narrow.", "r²SCAN+U can choose the wrong magnetic order, or give one to a crystal that really has none."], "caution": "Some of these results are doubtful; see the notes after them.", "structure": {"cell": {"a": 8.469, "b": 10.742, "c": 8.485, "beta": 111.44}, "sites": [["Ba", "8f", 0.2265, 0.0419, 0.4737], ["Co", "4e", 0, 0.7423, 0.25], ["Si", "8f", 0.1135, 0.2823, 0.1378], ["O", "4e", 0, 0.3332, 0.25], ["O", "8f", 0.0272, 0.353, 0.9565], ["O", "8f", 0.1099, 0.1329, 0.1321], ["O", "8f", 0.2001, 0.1563, 0.7637]], "relaxed_in": "r²SCAN+U (U = 2.3 eV on Co)", "starting_structure": "a measured one from the Crystallography Open Database", "slab": {"atoms": 144, "thickness_A": 23.7, "surface_cell": {"a": 8.47, "b": 10.74, "gamma": 90.0}}}, "values": {"surface_energy_J_per_m2": null, "ionisation_energy_eV": null, "electron_affinity_eV": null}, "ground_state": {"method": "r²SCAN+U", "program": "dft", "energy_above_hull_meV_per_atom": 0, "magnetic_order": "antiferromagnetic"}, "notes_on_the_results": {"notes": ["The slab, or the cell that it's set against, may not have kept the crystal's state of spins and orbitals. More than 3.5 Å below the face, neighbouring atoms move 1.6 Å against each other as the slab relaxes, so it may no longer be a piece of this crystal. So its figures are unreliable, and none is given as a value."], "on_the_method": {"known_error": "None applies, since it gives no value."}}, "run_times": {"this_property": ["The learned potential PET-OMat, first guess at the structure, which DFT may not use (24 atoms): 8 s on 4 vCPUs (Intel Xeon).", "The learned potential PET-OMat, screening and relaxations of candidate slabs, 4 runs: from 2.6 min (at most 96 atoms, 1 face) to 12 min (at most 96 atoms, 12 faces) on 16 vCPUs, summing to 21 min.", "r²SCAN+U relaxation in a fixed cell, 11 runs (spin-polarised): from 37 s (24 atoms, 36 k-points, 5 steps) to 22 min (144 atoms, 4 k-points, cell with vacuum, 31 steps) on 16 vCPUs (AMD EPYC), summing to 39 min.", "r²SCAN+U single point, 13 runs (spin-polarised): from 19 s (24 atoms, 36 k-points) to 3.3 min (144 atoms, 6 k-points, cell with vacuum) on 16 vCPUs (AMD EPYC), summing to 13 min.", "r²SCAN+U single point with band energies, 3 runs (spin-polarised, cell with vacuum): from 2.9 min (72 atoms, 9 k-points, bands at 20 k-points) to 11 min (144 atoms, 6 k-points, bands at 17 k-points) on 16 vCPUs (AMD EPYC), summing to 17 min.", "r²SCAN+U single point with band energies, 2 runs (24 atoms, bands at 1 k-point, spin-polarised): 35 s (18 k-points) and 42 s (3×3×3 k-mesh) on 4 vCPUs (AMD EPYC).", "HSE06 single point with band energies (24 atoms, 18 k-points, bands at 2 k-points, spin-polarised): 69 s on 16 vCPUs (AMD EPYC).", "HSE06 single point, 2 runs (48 atoms, 4 k-points, spin-polarised, cell with vacuum): 34 to 63 min each on 16 vCPUs (AMD EPYC).", "Together these used 50 vCPU-hours.", "These runs were for 4 cuts of its faces together."]}}